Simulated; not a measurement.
{"defect": "a vacancy of N", "place": "6.0 Å into the GaN from interface 2, the N face, (000-1), of GaN under Si₃N₄", "stack": "Si₃N₄ on the polar faces of GaN", "series": ["the N vacancy in a stack of Si₃N₄ on the polar faces of GaN, by its depth at interface 2, the N face, (000-1), of GaN under Si₃N₄"], "model": "The clean cell has 292 atoms and is 11.5 × 11.5 Å in the plane. It repeats 12 Å of GaN and 11 Å of amorphous Si₃N₄, with no vacuum. In the plane the GaN has r²SCAN's lattice constant (a = 3.184 Å). The film is one small network of about 3.0 g/cm³, which stands in for the glass. 10% of its atoms are H, which its band edges and permittivity leave out. Interface 1 has 13 Ga–N bonds to the film. Interface 2 has seven N–Si bonds to the film, with three threefold N atoms left unbonded to it. Both faces' bonding was chosen by counting electrons, to fill every bond and to offset the crystal's polarisation. In r²SCAN the highest filled level, which lies mostly on N in the film, is 0.4 eV over the channel's valence edge. The cell has one twofold N atom, five fourfold N atoms and one fivefold Si atom. The cell is one of 48 networks that were annealed by switching bonds under a model of springs, with 21 H atoms on chosen sorts of site. The learned potential PET-MAD relaxed the lowest, and r²SCAN chose among eight for a low energy, a clean gap, a small field in the channel and a usual density. The cell was aged until 47 anneals and pushes with PET-MAD proposed nothing that r²SCAN put 0.01 eV lower. r²SCAN then relaxed its atoms and its period. A real interface has many local structures, and this is only one.", "method": "Plane-wave PAW DFT in our DFT code, with waves that fade out about a cutoff of 510 eV and end at 561, the one k-point (¼, ¼, ¼) and 0.01 eV of Gaussian smearing. The meta-GGA r²SCAN and the screened hybrid HSE06 each relaxed all the atoms, at a fixed lattice. The learned potential PET-MAD, which knows no charge, relaxed 86 starts near this site and proposed 28 forms. Rough neutral single points, and then the relaxed states' orbitals, suggested which charges could be stable with the Fermi level between about 0.0 and 3.5 eV on HSE06's scale below. No charge past ±4 was tried, nor past ±2 in a cell that differs from the clean one only by an O atom or an added H. r²SCAN relaxed the likeliest forms, and some that were built by rule, with the charge +3, +2, +1, 0, −1, −2, −3 or −4. In each charge that it held, it also relaxed any new form among the lowest two that another learned potential found from those forms and 32 or more distortions. That search had two rounds, whose starts and forms are counted together, repeats included. The second had more and other distortions, and handed up to twice as many forms to r²SCAN. HSE06 relaxed the lowest of them and further starts, with the charge +3, +2, +1, 0, −1 or −2. Each charge's lowest state was then solved again, in every functional, with a free spin and a search for lower electronic states. A charge counts only if it stays at the defect. Its periodic images are removed by this study's own solution of Komsa and Pasquarello's model, with a Gaussian charge and a fitted dipole between layers of calculated permittivity, lined up at the far atoms. As a check, HSE06 relaxed each state again in a cell of twice the area, without that search. A layer's band edges are calculated apart, in the same functional on a k-mesh, and lined up by the potential at its inner atoms. They are the bulk material's, and lack a thin layer's confinement, though a monolayer's are those of the lone sheet. A crystal's have r²SCAN's shift from spin–orbit coupling, which nothing else has, and a glass's lie in the tails of its bands. No energy has vibrations or temperature.", "known_errors": "Against 10 measured levels of dangling bonds at Si and SiC under SiO₂, HSE06 was 0.58 eV off on average (28% of the gap). That failed our check, as it did no better between like cases than predicting no change. On Si its +1/0 levels were on average 0.31 eV too low (28%), and its 0/−1 levels 0.13 eV too high (12%). On SiC those of a C adatom over a second-layer C, which may not be the measured centre, were 2.01 eV too high (62%). On the hollow site, which was tried afterwards, its +1/0 level was 0.43 eV too low (13%), and its 0/−1 level 0.92 eV too high (28%). Against 46 measured levels of main-group defects in bulk crystals, placed in the middle of such stacks' channels, HSE06 gave a value for 43, and was 0.13 eV off on average (7% of the gap). That missed our marks, but beat predicting no change between like cases. Against 24 measured levels of transition metals placed likewise, HSE06 was 0.18 eV off on average (13% of the gap). That passed our check. Against 9 measured levels in insulators, which are less surely assigned, HSE06 gave a value for 7, and was 0.54 eV off on average (8% of the insulator's calculated gap), mostly too low. That missed our marks, but beat predicting no change between like cases. Against 36 measured valence offsets at insulators, HSE06 was 0.73 eV off on average (36% of their size), mostly too low. That missed our marks, but beat predicting no change between like cases. HSE06's isotropic hyperfine couplings were a median of 22% from 9 measured ones. That missed our marks, but beat predicting no change between like cases. This stack's HSE06 barrier for holes from amorphous Si₃N₄ into GaN, at its (0001) face, is 0.10 eV (23%) over the median of 4 laboratories' measurements, which span 1.6 eV. This stack's HSE06 barrier for holes from GaN into amorphous Si₃N₄, at its (000-1) face, is 0.51 eV (11% of the latter layer's calculated gap) under the median of 2 laboratories' measurements. At the nitride's K centre (a dangling bond on Si with three N behind it), HSE06 had the neutral's spin on that Si, as measured, at 6 of 6 sites, and the measured negative U at 2 of 6 sites (with no value at 1). The mean of its two levels was 1.22 eV too low (27% of the gap). This is no independent check. A 4×4 k-mesh moved r²SCAN's formation energies of seven defects by up to 0.03 eV (about 1%) in a stack on Si that is 12 Å wide, and a Si vacancy's by 0.18 eV (about 5%) in one of 11 Å. The search for forms had one round unless the method says two, and it can miss a lower one, above all in a glass. After one round, a harder search put some charge over 0.1 eV lower in r²SCAN in 18 of 70 random defects, by 0.55 eV on average (19% of those formation energies) and up to 1.3. After two, a third round did so in 8 of 50 others, by 0.47 eV on average (23% of those formation energies) and up to 1.0. A state with fewer than two unpaired electrons had our DFT code's light search for lower electronic states, and its standard one lowered none of 180 such states. In 139 defects, VASP's r²SCAN levels on the same structures differed by 0.02 eV on average (0.8% of the first layer's HSE06 gap).", "notes": ["In HSE06 the valence band of amorphous Si₃N₄ reaches into the gap of GaN, to 0.25 eV, so a level or a Fermi level under that lies in that band."], "conventions": "Edges, levels and orbitals count from each functional's own valence edge of GaN, where that layer comes nearest to the defect. A formation energy has the Fermi level there, and exchanges atoms with N₂ molecules. Atoms keep their numbers in the clean stack. The near atoms' places count from the defect's centre, with z across the layers. Each is at its periodic image nearest that, so a bond may cross the cell's edge. An IAO charge is an atom's charge in our DFT code's intrinsic atomic orbitals. A distortion includes any shift of whole layers against each other, which so small a cell can exaggerate.", "the_site_in_the_clean_stack_in_HSE06": {"atoms": [{"atom": "N62", "bonds_angstrom": ["Ga 1.936", "Ga 1.949", "Ga 1.951", "Ga 1.956"], "bond_angles_degrees": [109.0, 109.1, 109.3, 109.5, 109.9, 110.0], "iao_charge": -0.85}], "distances_between_its_neighbours_angstrom": [3.17, 3.17, 3.18, 3.18, 3.19, 3.2]}, "band_edges_eV": {"HSE06": {"GaN": {"valence": 0.0, "conduction": 3.21}, "amorphous Si₃N₄": {"valence": 0.25, "conduction": 4.69}}, "HISS": {"GaN": {"valence": 0.0, "conduction": 4.06}, "amorphous Si₃N₄": {"valence": 0.19, "conduction": 5.46}}, "TASK": {"GaN": {"valence": 0.0, "conduction": 3.11}, "amorphous Si₃N₄": {"valence": 0.31, "conduction": 4.82}}, "r²SCAN": {"GaN": {"valence": 0.0, "conduction": 2.36}, "amorphous Si₃N₄": {"valence": 0.34, "conduction": 3.9}}, "G₀W₀ from HSE06, in the bulk crystal, on HSE06's scale, with no like correction to the defect's levels": {"known_error": "G₀W₀'s edges aren't shown to be better than the hybrids'. It has no vertex terms or vibrations, its gap of Si is 1.41 eV, or 26% over the 1.12 measured at room temperature, and a start from r²SCAN made seven crystals' gaps 6 to 15% narrower.", "GaN": {"valence": -0.8, "conduction": 3.11}}}, "lowest held charges as the Fermi level rises through the gap of GaN": {"HSE06": ["+3", "+1", "0", "−1"], "HISS": ["+3", "+1", "0", "−1"], "TASK": ["+1", "0", "−1"], "r²SCAN": ["+1", "0"]}, "charge_transition_levels": [{"charges": "+3/+2", "eV": {"HSE06": 0.47, "HISS": 0.86, "TASK": 0.0, "r²SCAN": -0.11}, "against GaN": {"in the gap": ["HSE06", "HISS", "TASK"], "under the valence edge": ["r²SCAN"]}, "in_HSE06": {"both_charges_can_be_the_lowest": false, "mass_weighted_distortion_angstrom_root_u": 3.9, "from the edges of GaN, eV": {"over_valence": 0.47, "under_conduction": 2.74}, "from the edges of amorphous Si₃N₄, eV": {"over_valence": 0.23, "under_conduction": 4.22}, "at the fixed atoms of charge +3": {"vertical_level_eV": 1.4, "relaxation_energy_eV": 0.93}, "eV in a cell of twice the area": 0.46}}, {"charges": "+3/+1", "eV": {"HSE06": 0.44, "HISS": 0.84, "TASK": -0.06, "r²SCAN": -0.1}, "against GaN": {"in the gap": ["HSE06", "HISS"], "under the valence edge": ["TASK", "r²SCAN"]}, "in_HSE06": {"both_charges_can_be_the_lowest": true, "mass_weighted_distortion_angstrom_root_u": 7.5, "from the edges of GaN, eV": {"over_valence": 0.44, "under_conduction": 2.77}, "from the edges of amorphous Si₃N₄, eV": {"over_valence": 0.19, "under_conduction": 4.25}, "eV in a cell of twice the area": 0.43}}, {"charges": "+2/+1", "eV": {"HSE06": 0.41, "HISS": 0.82, "TASK": -0.13, "r²SCAN": -0.09}, "against GaN": {"in the gap": ["HSE06", "HISS"], "under the valence edge": ["TASK", "r²SCAN"]}, "in_HSE06": {"both_charges_can_be_the_lowest": false, "mass_weighted_distortion_angstrom_root_u": 3.6, "from the edges of GaN, eV": {"over_valence": 0.41, "under_conduction": 2.8}, "from the edges of amorphous Si₃N₄, eV": {"over_valence": 0.16, "under_conduction": 4.28}, "at the fixed atoms of charge +2": {"vertical_level_eV": 1.32, "relaxation_energy_eV": 0.91}, "eV in a cell of twice the area": 0.39}}, {"charges": "+1/0", "eV": {"HSE06": 2.95, "HISS": 3.45, "TASK": 2.54, "r²SCAN": 2.3}, "against GaN": {"in the gap": ["HSE06", "HISS", "TASK", "r²SCAN"]}, "in_HSE06": {"both_charges_can_be_the_lowest": true, "mass_weighted_distortion_angstrom_root_u": 3.2, "from the edges of GaN, eV": {"over_valence": 2.95, "under_conduction": 0.26}, "from the edges of amorphous Si₃N₄, eV": {"over_valence": 2.71, "under_conduction": 1.74}, "at the fixed atoms of charge +1": {"vertical_level_eV": 3.66, "relaxation_energy_eV": 0.7}, "at the fixed atoms of charge 0": {"vertical_level_eV": 2.15, "relaxation_energy_eV": 0.81}, "eV in a cell of twice the area": 2.95}}, {"charges": "0/−1", "eV": {"HSE06": 3.04, "HISS": 3.54, "TASK": 2.61, "r²SCAN": 2.47}, "against GaN": {"in the gap": ["HSE06", "HISS", "TASK"], "over the conduction edge": ["r²SCAN"]}, "in_HSE06": {"both_charges_can_be_the_lowest": true, "mass_weighted_distortion_angstrom_root_u": 3.0, "from the edges of GaN, eV": {"over_valence": 3.04, "under_conduction": 0.17}, "from the edges of amorphous Si₃N₄, eV": {"over_valence": 2.8, "under_conduction": 1.65}, "at the fixed atoms of charge 0": {"vertical_level_eV": 3.78, "relaxation_energy_eV": 0.74}, "at the fixed atoms of charge −1": {"vertical_level_eV": 2.28, "relaxation_energy_eV": 0.76}, "eV in a cell of twice the area": 3.06}}], "U = E(q+1) + E(q−1) − 2E(q), in eV, by q": {"+2": {"HSE06": -0.06, "HISS": -0.04, "TASK": -0.14, "r²SCAN": 0.02}, "+1": {"HSE06": 2.55, "HISS": 2.64, "TASK": 2.67, "r²SCAN": 2.39}, "0": {"HSE06": 0.09, "HISS": 0.09, "TASK": 0.07, "r²SCAN": 0.17}}, "charge_states": [{"charge": "+3", "formation_energy_eV": {"HSE06": 0.21, "HISS": -0.58, "r²SCAN": 2.04}, "in_HSE06": {"net_spin_moment_mu_B": 0, "atoms": [{"atom": "Ga88", "bonds_angstrom": {"N63": 1.865, "N103": 1.866, "N70": 1.867}, "bond_angles_degrees": [117.7, 118.7, 118.7], "iao_charge": 0.88, "iao_charge_in_the_clean_stack": 0.85}, {"atom": "Ga76", "bonds_angstrom": {"N61": 1.863, "N69": 1.874, "N91": 1.877}, "bond_angles_degrees": [116.8, 119.2, 119.6], "iao_charge": 0.88, "iao_charge_in_the_clean_stack": 0.85}, {"atom": "Ga78", "bonds_angstrom": {"N64": 1.863, "N65": 1.868, "N93": 1.87}, "bond_angles_degrees": [117.5, 118.7, 119.2], "iao_charge": 0.89, "iao_charge_in_the_clean_stack": 0.86}, {"atom": "Ga47", "bonds_angstrom": {"N31": 1.856, "N33": 1.857, "N43": 1.888}, "bond_angles_degrees": [118.5, 118.9, 121.2], "iao_charge": 0.89, "iao_charge_in_the_clean_stack": 0.86}], "distances_across_the_defect_angstrom": {"Ga88–Ga78": 3.85, "Ga76–Ga78": 3.86, "Ga88–Ga76": 3.86, "Ga88–Ga47": 3.91, "Ga78–Ga47": 3.98, "Ga76–Ga47": 3.99}, "largest_move_of_a_host_atom_angstrom": {"within 5 Å": 0.53, "beyond": 0.12}, "localised_orbitals": [{"eV": 1.29, "spin": "both", "filling": 0.0, "share_on_the_near_atoms": 0.85, "largest_shares": {"Ga88": 0.16, "Ga76": 0.14, "Ga78": 0.14, "Ga47": 0.09}}, {"eV": 3.58, "spin": "both", "filling": 0.0, "share_on_the_near_atoms": 0.54, "largest_shares": {"Ga47": 0.1, "Ga76": 0.08, "Ga78": 0.06, "Ga88": 0.05}}, {"eV": 3.78, "spin": "both", "filling": 0.0, "share_on_the_near_atoms": 0.47, "largest_shares": {"Ga88": 0.13, "Ga47": 0.05, "Ga76": 0.04, "N103": 0.04}}], "included_correction_for_periodic_images_eV": 0.92, "near_atoms_angstrom": {"Ga88": [-1.58, 1.55, 0.76], "Ga76": [-0.51, -2.17, 0.82], "Ga78": [2.15, 0.62, 0.79], "Ga47": [-0.03, 0.01, -2.48], "N33": [1.76, 0.5, -2.55], "N103": [-1.29, 1.27, 2.58], "N69": [-2.19, -2.28, -0.01], "N70": [-3.07, 0.75, -0.04], "N61": [0.89, -3.06, -0.01], "N65": [2.21, 2.3, -0.03], "N64": [3.1, -0.78, 0.01], "N93": [1.78, 0.5, 2.61], "N63": [-0.87, 3.09, -0.01], "N31": [-0.47, -1.79, -2.63], "N91": [-0.42, -1.8, 2.66], "N43": [-1.35, 1.35, -2.66], "Ga107": [0.03, 0.0, 3.3]}}, "change of HSE06's formation energy in a cell of twice the area, eV": 0.01}, {"charge": "+2", "formation_energy_eV": {"HSE06": 0.68, "HISS": 0.28, "r²SCAN": 1.93}, "in_HSE06": {"net_spin_moment_mu_B": 1, "atoms": [{"atom": "Ga88", "bonds_angstrom": {"N103": 1.901, "N63": 1.902, "N70": 1.904}, "bond_angles_degrees": [113.3, 114.0, 114.6], "iao_charge": 0.75, "iao_charge_in_the_clean_stack": 0.85}, {"atom": "Ga76", "bonds_angstrom": {"N61": 1.891, "N69": 1.902, "N91": 1.907}, "bond_angles_degrees": [113.5, 115.7, 115.9], "iao_charge": 0.78, "iao_charge_in_the_clean_stack": 0.85}, {"atom": "Ga78", "bonds_angstrom": {"N64": 1.891, "N65": 1.895, "N93": 1.897}, "bond_angles_degrees": [114.1, 115.1, 115.9], "iao_charge": 0.79, "iao_charge_in_the_clean_stack": 0.86}, {"atom": "Ga47", "bonds_angstrom": {"N33": 1.87, "N31": 1.874, "N43": 1.906}, "bond_angles_degrees": [116.1, 116.5, 117.9], "iao_charge": 0.82, "iao_charge_in_the_clean_stack": 0.86}], "distances_across_the_defect_angstrom": {"Ga88–Ga78": 3.48, "Ga88–Ga76": 3.49, "Ga76–Ga78": 3.53, "Ga88–Ga47": 3.54, "Ga78–Ga47": 3.64, "Ga76–Ga47": 3.64}, "largest_move_of_a_host_atom_angstrom": {"within 5 Å": 0.31, "beyond": 0.07}, "hirshfeld_spins": {"Ga88": 0.17, "Ga76": 0.14, "Ga78": 0.13, "Ga47": 0.1}, "hyperfine_couplings_MHz": [{"atom": "Ga88", "isotope": "Ga-69", "isotropic": 103.6, "principal_values": [68.3, 68.4, 174.0]}, {"atom": "Ga76", "isotope": "Ga-69", "isotropic": 46.9, "principal_values": [20.2, 20.5, 100.1]}, {"atom": "Ga78", "isotope": "Ga-69", "isotropic": 38.1, "principal_values": [12.4, 12.6, 89.4]}, {"atom": "Ga47", "isotope": "Ga-69", "isotropic": -25.8, "principal_values": [-42.6, -42.4, 7.5]}], "localised_orbitals": [{"eV": 1.15, "spin": "down", "filling": 0.0, "share_on_the_near_atoms": 0.84, "largest_shares": {"Ga88": 0.16, "Ga76": 0.14, "Ga78": 0.13, "Ga47": 0.1}}, {"eV": 3.29, "spin": "up", "filling": 0.0, "share_on_the_near_atoms": 0.53, "largest_shares": {"Ga76": 0.13, "Ga78": 0.09, "Ga47": 0.05, "Ga88": 0.05}}, {"eV": 3.33, "spin": "up", "filling": 0.0, "share_on_the_near_atoms": 0.66, "largest_shares": {"Ga78": 0.13, "Ga47": 0.12, "Ga76": 0.09, "Ga88": 0.06}}], "included_correction_for_periodic_images_eV": 0.42, "near_atoms_angstrom": {"Ga88": [-1.42, 1.38, 0.69], "Ga76": [-0.48, -1.98, 0.75], "Ga78": [1.97, 0.57, 0.73], "Ga47": [-0.03, 0.01, -2.26], "N33": [1.76, 0.5, -2.54], "N103": [-1.29, 1.27, 2.58], "N70": [-3.06, 0.75, -0.04], "N69": [-2.19, -2.28, 0.0], "N61": [0.89, -3.05, 0.0], "N64": [3.09, -0.78, 0.02], "N63": [-0.86, 3.07, -0.01], "N65": [2.21, 2.3, -0.02], "N31": [-0.46, -1.78, -2.62], "N93": [1.77, 0.5, 2.61], "N91": [-0.42, -1.79, 2.65], "N43": [-1.34, 1.34, -2.64], "Ga107": [0.03, 0.0, 3.3]}}, "change of HSE06's formation energy in a cell of twice the area, eV": 0.0}, {"charge": "+1", "formation_energy_eV": {"HSE06": 1.09, "HISS": 1.1, "r²SCAN": 1.84}, "in_HSE06": {"net_spin_moment_mu_B": 0, "atoms": [{"atom": "Ga88", "bonds_angstrom": {"N103": 1.942, "N63": 1.944, "N70": 1.946}, "bond_angles_degrees": [108.3, 109.1, 109.7], "iao_charge": 0.65, "iao_charge_in_the_clean_stack": 0.85}, {"atom": "Ga76", "bonds_angstrom": {"N61": 1.923, "N69": 1.934, "N91": 1.944}, "bond_angles_degrees": [109.7, 111.2, 111.8], "iao_charge": 0.7, "iao_charge_in_the_clean_stack": 0.85}, {"atom": "Ga78", "bonds_angstrom": {"N64": 1.923, "N65": 1.927, "N93": 1.93}, "bond_angles_degrees": [109.9, 111.0, 111.7], "iao_charge": 0.71, "iao_charge_in_the_clean_stack": 0.86}, {"atom": "Ga47", "bonds_angstrom": {"N33": 1.9, "N31": 1.908, "N43": 1.942}, "bond_angles_degrees": [111.6, 112.1, 112.7], "iao_charge": 0.73, "iao_charge_in_the_clean_stack": 0.86}], "distances_across_the_defect_angstrom": {"Ga88–Ga78": 3.17, "Ga88–Ga76": 3.18, "Ga88–Ga47": 3.19, "Ga76–Ga78": 3.25, "Ga78–Ga47": 3.3, "Ga76–Ga47": 3.3}, "largest_move_of_a_host_atom_angstrom": {"within 5 Å": 0.08, "beyond": 0.03}, "localised_orbitals": [{"eV": -0.25, "spin": "both", "filling": 1.0, "share_on_the_near_atoms": 0.46, "largest_shares": {"Ga88": 0.07, "Ga47": 0.06, "Ga76": 0.06, "Ga78": 0.06}}, {"eV": 3.47, "spin": "both", "filling": 0.0, "share_on_the_near_atoms": 0.71, "largest_shares": {"Ga47": 0.19, "Ga76": 0.1, "Ga78": 0.1, "N43": 0.06}}, {"eV": 3.54, "spin": "both", "filling": 0.0, "share_on_the_near_atoms": 0.55, "largest_shares": {"Ga76": 0.13, "Ga78": 0.12, "Ga88": 0.05, "N69": 0.04}}, {"eV": 3.83, "spin": "both", "filling": 0.0, "share_on_the_near_atoms": 0.73, "largest_shares": {"Ga88": 0.23, "Ga47": 0.1, "Ga78": 0.07, "Ga76": 0.06}}], "included_correction_for_periodic_images_eV": 0.11, "near_atoms_angstrom": {"Ga88": [-1.28, 1.25, 0.62], "Ga76": [-0.44, -1.81, 0.69], "Ga78": [1.81, 0.53, 0.67], "Ga47": [-0.02, 0.01, -2.03], "N33": [1.75, 0.49, -2.52], "N103": [-1.28, 1.26, 2.56], "N70": [-3.05, 0.75, -0.03], "N61": [0.88, -3.03, 0.0], "N69": [-2.19, -2.28, 0.0], "N63": [-0.86, 3.04, 0.0], "N64": [3.07, -0.77, 0.02], "N31": [-0.46, -1.76, -2.59], "N65": [2.21, 2.29, -0.01], "N93": [1.76, 0.5, 2.6], "N91": [-0.42, -1.78, 2.63], "N43": [-1.33, 1.33, -2.62], "Ga107": [0.03, 0.0, 3.3]}}, "change of HSE06's formation energy in a cell of twice the area, eV": -0.01}, {"charge": "0", "formation_energy_eV": {"HSE06": 4.04, "HISS": 4.55, "r²SCAN": 4.13}, "in_HSE06": {"net_spin_moment_mu_B": 1, "atoms": [{"atom": "Ga88", "bonds_angstrom": {"N63": 1.957, "N70": 1.959, "N103": 2.007}, "bond_angles_degrees": [104.6, 105.9, 109.5], "iao_charge": 0.61, "iao_charge_in_the_clean_stack": 0.85}, {"atom": "Ga76", "bonds_angstrom": {"N61": 1.945, "N91": 1.97, "N69": 2.001}, "bond_angles_degrees": [105.3, 107.2, 111.9], "iao_charge": 0.62, "iao_charge_in_the_clean_stack": 0.85}, {"atom": "Ga78", "bonds_angstrom": {"N64": 1.946, "N93": 1.952, "N65": 1.991}, "bond_angles_degrees": [106.6, 107.0, 110.7], "iao_charge": 0.64, "iao_charge_in_the_clean_stack": 0.86}, {"atom": "Ga47", "bonds_angstrom": {"N33": 1.948, "N31": 1.961, "N43": 1.98}, "bond_angles_degrees": [104.2, 110.6, 111.0], "iao_charge": 0.61, "iao_charge_in_the_clean_stack": 0.86}], "distances_across_the_defect_angstrom": {"Ga88–Ga47": 2.9, "Ga76–Ga78": 2.96, "Ga88–Ga78": 3.11, "Ga88–Ga76": 3.12, "Ga78–Ga47": 3.21, "Ga76–Ga47": 3.22}, "largest_move_of_a_host_atom_angstrom": {"within 5 Å": 0.16, "beyond": 0.04}, "hirshfeld_spins": {"Ga47": 0.17, "Ga76": 0.14, "Ga78": 0.13, "Ga88": 0.1}, "hyperfine_couplings_MHz": [{"atom": "Ga47", "isotope": "Ga-69", "isotropic": 1033.0, "principal_values": [989.6, 994.2, 1115.3]}, {"atom": "Ga76", "isotope": "Ga-69", "isotropic": 764.8, "principal_values": [728.7, 730.8, 835.1]}, {"atom": "Ga78", "isotope": "Ga-69", "isotropic": 633.5, "principal_values": [600.6, 602.4, 697.6]}, {"atom": "Ga88", "isotope": "Ga-69", "isotropic": 412.1, "principal_values": [385.9, 388.7, 461.7]}], "localised_orbitals": [{"eV": 2.39, "spin": "up", "filling": 1.0, "share_on_the_near_atoms": 0.84, "largest_shares": {"Ga47": 0.16, "Ga76": 0.14, "Ga78": 0.13, "Ga88": 0.1}}, {"eV": 3.61, "spin": "down", "filling": 0.0, "share_on_the_near_atoms": 0.77, "largest_shares": {"Ga47": 0.15, "Ga76": 0.13, "Ga78": 0.12, "Ga88": 0.1}}, {"eV": 3.9, "spin": "up", "filling": 0.0, "share_on_the_near_atoms": 0.4, "largest_shares": {"Ga78": 0.09, "Ga76": 0.08, "Ga88": 0.04, "N69": 0.03}}, {"eV": 4.22, "spin": "up", "filling": 0.0, "share_on_the_near_atoms": 0.65, "largest_shares": {"Ga88": 0.17, "Ga47": 0.12, "N103": 0.06, "Ga76": 0.05}}], "included_correction_for_periodic_images_eV": 0.0, "near_atoms_angstrom": {"Ga88": [-1.25, 1.23, 0.49], "Ga76": [-0.31, -1.74, 0.73], "Ga47": [-0.1, 0.1, -1.91], "Ga78": [1.74, 0.4, 0.7], "N103": [-1.26, 1.24, 2.5], "N33": [1.71, 0.48, -2.5], "N69": [-2.11, -2.25, 0.03], "N65": [2.18, 2.22, 0.02], "N31": [-0.45, -1.72, -2.58], "N70": [-3.08, 0.76, -0.04], "N63": [-0.87, 3.08, -0.01], "N61": [0.91, -3.08, 0.01], "N64": [3.12, -0.8, 0.03], "N93": [1.79, 0.49, 2.65], "N91": [-0.4, -1.81, 2.69], "Ga107": [0.04, -0.01, 3.3], "N43": [-1.38, 1.39, -2.69]}}, "change of HSE06's formation energy in a cell of twice the area, eV": -0.02, "higher_forms_without_the_electronic_search": {"r²SCAN": [{"eV_higher": 0.13, "net_spin_moment_mu_B": 1}, {"eV_higher": 0.18, "net_spin_moment_mu_B": 1}]}}, {"charge": "−1", "formation_energy_eV": {"HSE06": 7.08, "HISS": 8.09, "r²SCAN": 6.6}, "in_HSE06": {"net_spin_moment_mu_B": 0, "atoms": [{"atom": "Ga88", "bonds_angstrom": {"N63": 1.975, "N70": 1.976, "N103": 2.098, "Ga47": 2.646}, "bond_angles_degrees": [97.4, 99.0, 100.6, 102.0, 109.9, 145.7], "iao_charge": 0.55, "iao_charge_in_the_clean_stack": 0.85}, {"atom": "Ga76", "bonds_angstrom": {"N61": 1.97, "N91": 2.001, "N69": 2.089, "Ga78": 2.675}, "bond_angles_degrees": [98.0, 98.1, 101.2, 102.4, 112.1, 144.0], "iao_charge": 0.54, "iao_charge_in_the_clean_stack": 0.85}, {"atom": "Ga78", "bonds_angstrom": {"N64": 1.971, "N93": 1.978, "N65": 2.075, "Ga76": 2.675}, "bond_angles_degrees": [97.2, 97.3, 102.1, 102.4, 111.1, 145.1], "iao_charge": 0.55, "iao_charge_in_the_clean_stack": 0.86}, {"atom": "Ga47", "bonds_angstrom": {"N33": 1.992, "N31": 2.011, "N43": 2.018, "Ga88": 2.646}, "bond_angles_degrees": [82.4, 98.7, 109.3, 109.5, 126.0, 127.7], "iao_charge": 0.53, "iao_charge_in_the_clean_stack": 0.86}], "distances_across_the_defect_angstrom": {"Ga88–Ga47": 2.65, "Ga76–Ga78": 2.67, "Ga88–Ga78": 3.09, "Ga88–Ga76": 3.11, "Ga78–Ga47": 3.16, "Ga76–Ga47": 3.17}, "new_bonds_angstrom": {"Ga47–Ga88": 2.65, "Ga76–Ga78": 2.67}, "largest_move_of_a_host_atom_angstrom": {"within 5 Å": 0.3, "beyond": 0.13}, "localised_orbitals": [{"eV": 2.51, "spin": "both", "filling": 1.0, "share_on_the_near_atoms": 0.84, "largest_shares": {"Ga47": 0.14, "Ga76": 0.14, "Ga78": 0.13, "Ga88": 0.12}}], "included_correction_for_periodic_images_eV": 0.09, "near_atoms_angstrom": {"Ga88": [-1.24, 1.21, 0.35], "Ga47": [-0.17, 0.16, -1.83], "Ga76": [-0.17, -1.68, 0.76], "Ga78": [1.68, 0.26, 0.73], "N103": [-1.24, 1.23, 2.45], "N69": [-2.06, -2.22, 0.05], "N33": [1.69, 0.48, -2.49], "N65": [2.15, 2.16, 0.04], "N31": [-0.44, -1.69, -2.56], "N70": [-3.12, 0.78, -0.05], "N63": [-0.89, 3.12, -0.02], "N61": [0.95, -3.12, 0.02], "N64": [3.17, -0.83, 0.04], "Ga107": [0.05, -0.02, 3.28], "N93": [1.82, 0.49, 2.69], "N91": [-0.39, -1.83, 2.74], "N43": [-1.43, 1.44, -2.74]}}, "change of HSE06's formation energy in a cell of twice the area, eV": 0.0, "higher_forms_without_the_electronic_search": {"r²SCAN": [{"eV_higher": 0.25, "net_spin_moment_mu_B": 0, "new_bonds_angstrom": {"Ga47–Ga76": 2.67, "Ga78–Ga88": 2.64}}, {"eV_higher": 0.37, "net_spin_moment_mu_B": 0, "new_bonds_angstrom": {"Ga47–Ga78": 2.7, "Ga76–Ga88": 2.64}}]}}], "to_add_to_HSE06's_formation_energies_eV": {"with N from GaN that is in equilibrium with the element Ga": -1.12}, "HSE06's levels beyond that range, without the electronic search, eV": {"−1/−2": 4.26}, "charges_tried_and_not_held": {"r²SCAN": {"−3": "an electron lay in the stack's own empty states, wholly or in part", "−4": "an electron lay in the stack's own empty states, wholly or in part"}}, "agreement_of_the_functionals": {"formation_energies_of_one_sign": "4 of 5"}, "levels_in_a_second_code_eV": {"about": "Single points in VASP 6.6.1, at 600 eV in r²SCAN and 450 eV in HSE06, on the same structures, in the lowest of the spins tried and with no test of where the charge lies, with the same correction, and lined up with our DFT code's band edges by the middle of the clean cell's gap.", "r²SCAN": {"+3/+2": -0.16, "+2/+1": -0.12, "+1/0": 2.26, "0/−1": 2.45}}, "run_times": ["r²SCAN relaxation in our DFT code, 27 runs (291 to 292 atoms): 60 to 1,715 s each on 16 vCPUs (AMD EPYC, Intel Xeon).", "search of the defect's forms with the learned potential PET-MAD, 2 runs (291 atoms): 438 to 481 s each on 16 vCPUs (AMD EPYC).", "r²SCAN single point with a search for lower states in our DFT code, 6 runs (291 to 292 atoms): 124 to 1,925 s each on 16 vCPUs (AMD EPYC, Intel Xeon).", "r²SCAN rough single points on the proposed forms in our DFT code, 4 runs (291 atoms): 120 to 264 s each on 16 vCPUs (Intel Xeon).", "relaxations with a learned potential, and not DFT, 10 runs (291 atoms): 3 to 12 s each on one shared H100.", "HSE06 relaxation in our DFT code (292 atoms): 520 s on 16 vCPUs (AMD EPYC).", "HSE06 single point with a search for lower states in our DFT code (292 atoms): 599 s on 32 vCPUs (AMD EPYC).", "HSE06 relaxation in our DFT code, 12 runs (291 to 584 atoms): 18 to 91 s each on one H100.", "HSE06 single point with a search for lower states in our DFT code, 11 runs (291 atoms): 38 to 80 s each on one H100.", "HISS single point with a search for lower states in our DFT code, 5 runs (291 atoms): 53 to 98 s each on one H100.", "HISS single point with a search for lower states in our DFT code (292 atoms): 620 s on 32 vCPUs (AMD EPYC).", "TASK single point with a search for lower states in our DFT code, 5 runs (291 atoms): 13 to 18 s each on one H100.", "TASK single point with a search for lower states in our DFT code (292 atoms): 135 s on 16 vCPUs (AMD EPYC)."]}